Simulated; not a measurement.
{"formula": "InAl7N8", "space_group": "Cm", "property": "point defect", "of": {"defect": "C on N's site", "site": ["N", "2a", 0.277, 0, 0.6696]}, "method": {"name": "HSE06 supercell at one k-point, with the atoms relaxed from where r²SCAN left them after a search in PBEsol, and corrected for its size, with r²SCAN's changes of energy in a larger supercell of 128 atoms", "program": "VASP 6.6.1, with our DFT code for the band gap and the permittivities, and pydefect 0.10.1 for the correction", "known_error": "Only two deep acceptors' levels were checked, which were 0.06 and 0.13 eV deeper than measured; those tests had no larger supercell and no relaxation in the hybrid."}, "notes": ["Each charge's spin was chosen in PBEsol, at a k-point that splits degenerate levels, so a higher one may be the true one. Only the nearest neighbours are listed, so longer bonds may be left out. An element's sites are numbered in the order in which the structure lists them.", "The remaining notes are on the crystal's structure and ground state.", "The gap in r²SCAN is typically 20 to 30% too narrow, by our tests."], "caution": "Some of these results are doubtful; see the notes after them.", "structure": {"cell": {"a": 10.17, "b": 6.314, "c": 7.463, "beta": 132.77}, "sites": [["In", "2a", 0, 0, 0], ["Al", "2a", 0.0872, 0, 0.6678], ["Al", "2a", 0.5007, 0, 0.0077], ["Al", "2a", 0.5767, 0, 0.6676], ["Al", "4b", 0.2497, 0.2528, 0.5039], ["Al", "4b", 0.3372, 0.2498, 0.1753], ["N", "2a", 0.2086, 0, 0.0022], ["N", "2a", 0.277, 0, 0.6696], ["N", "2a", 0.6919, 0, 0.0059], ["N", "2a", 0.7505, 0, 0.6437], ["N", "4b", 0.0273, 0.2674, 0.1858], ["N", "4b", 0.4389, 0.2528, 0.5055]], "relaxed_in": "r²SCAN", "starting_structure": "an ordered model of a disordered alloy, made by putting other elements into a structure from the Materials Project or the Crystallography Open Database and relaxing it with the learned potential PET-OMat"}, "values": {"host_band_gap_eV": 4.55, "stable_charges": [3, 1, 0, -1], "transition_levels": [{"charges": "+3/+1", "above_valence_band_eV": 0.3, "below_conduction_band_eV": 4.25}, {"charges": "+1/0", "above_valence_band_eV": 0.41, "below_conduction_band_eV": 4.14}, {"charges": "0/-1", "above_valence_band_eV": 1.59, "below_conduction_band_eV": 2.96}], "capture_of_a_carrier": {"charge_before": 0, "captures": "electron", "zero_phonon_line_eV": 2.96, "relaxation_energy_eV": 0.74, "mean_phonon_energy_meV": 76, "huang_rhys_factor": 9.8, "classical_barrier_to_nonradiative_capture_eV": 1.67, "emission_peak_if_radiative_eV": 2.22, "emission_width_at_300_K_eV": 0.59}}, "ground_state": {"method": "r²SCAN", "program": "our DFT code", "energy_above_hull_meV_per_atom": 46, "magnetic_order": "none"}, "notes_on_the_results": {"notes": ["Charges from +3 to −1 were calculated, in a supercell of 64 atoms whose images lie 9.8 Å apart. There, at one mean-value k-point, away from Γ, VASP relaxed 109 defect structures with PBEsol, and then, with r²SCAN, the best at each charge that the defect held. A relaxation stops, often at its first step in the second functional, once it is predicted to gain under 4 meV more in the first or 8 meV in the second, and that gain is counted. One that runs out of steps may have up to 50 meV left. The size correction (after Kumagai and Oba) uses a static permittivity of 8.2 to 9.5 by axis. Each of three sites of N had its own search through the charges. The numbers here are for the site N2, on which the defect costs least in r²SCAN, to within 0.05 eV, at a charge of 0. Of the six sites that N has, only three were calculated.", "VASP then relaxed the perfect cell and five of the defect's structures in HSE06, on the same lattice. The perfect cell's atoms moved by up to 0.01 Å, which gained 0.01 eV, and the defect's structures were given the same moves beforehand. The valence-band top is the perfect cell's highest level, moved by r²SCAN's step from its k-point to the true top. The gap of 4.55 eV is HSE06's by our DFT code on r²SCAN's structure, plus the 0.02 eV by which relaxing widened it at the cell's k-point.", "With r²SCAN, VASP also relaxed the states that are stable or nearly so in a larger supercell, of 128 atoms whose images lie 12.0 Å apart, and corrected them likewise. That changed their energies by +0.10 eV at +3, −0.17 eV at +2, +0.09 eV at +1, −0.01 eV at 0 and +0.02 eV at −1. HSE06 wasn't run in that cell, and its energies at those charges are given the same changes.", "As the Fermi level rises through the gap, the defect's charge goes from +3 to +1, then 0, then −1. (+3/+1) lies 0.30 eV above the valence-band top and 4.25 eV below the conduction-band bottom. It takes more than one electron at once (negative U), and there the charge +2 lies 0.40 eV higher. (+1/0) lies 0.41 eV above the valence-band top and 4.14 eV below the conduction-band bottom. (0/−1) lies 1.59 eV above the valence-band top and 2.96 eV below the conduction-band bottom.", "Counting from the valence-band top, the study from r²SCAN's energies, in HSE06's gap of 4.53 eV on r²SCAN's structure, has (+3/+1) at 0.12 eV; (+1/0) at 0.59 eV; (0/−1) at 1.77 eV.", "At a charge of −1, it has 4 Al at 1.93 Å, where N had 4 Al at 1.93 Å. At a charge of 0, with one unpaired electron and 55% of the atoms' spin on one C, it has 4 Al at 1.97 to 2.04 Å, where N had 4 Al at 1.93 Å. At a charge of +1, with two unpaired electrons and 54% of the atoms' spin on one C, it has 4 Al at 2.00 to 2.12 Å, where N had 4 Al at 1.93 Å. At a charge of +3, it has 1 N at 1.36 Å and 1 Al at 2.03 Å, where N had 4 Al at 1.93 Å, and lies 0.3 Å off the site, and one N atom has moved 1.5 Å towards the defect's site.", "The defect's own relaxation in HSE06 gained 0.01 eV at +3, 0.02 eV at +2, 0.04 eV at +1, 0.00 eV at 0 and 0.00 eV at −1.", "At a charge of 0 the defect can capture an electron from the conduction-band bottom, which frees 2.96 eV. The atoms then move, by 1.2 amu^½ Å in mass-weighted distance, and give 0.74 eV to phonons, so the emission peaks at 2.22 eV. Of that relaxation, 0.23 eV is the correction for the cell's size, mostly for the ions' polarisation beyond it. The motion and its forces are only those within the cell. By the forces that set off that motion, the phonons' mean energy is 76 meV, and so the Huang–Rhys factor is 9.8. That makes the band 0.56 eV wide at half its height in the cold, and 0.59 eV at 300 K. The two states' parabolas cross 1.7 eV up, which is the classical barrier to capture without light. Any error in HSE06's gap passes into these energies. Stiff modes rule the phonons' mean energy, so the Huang–Rhys factor is a lower bound. In our one test, HSE06 put the emission of C in GaN 0.6 eV too low.", "That near the valence-band top, and at so high a charge, (+3/+1) may not lie in the gap at all, given the error of the correction for the cell's size.", "The levels on the other sites are only for information, and are from r²SCAN's energies in the first supercell, counted from HSE06's valence-band top. On N3 it costs 0.08 eV less in mid-gap, and has (+3/+1) at 0.73 eV; (+1/0) at 0.80 eV; (0/−1) at 1.62 eV. On N5 it costs 0.25 eV more in mid-gap, and has (+3/+1) at 0.83 eV; (+1/0) at 0.94 eV; (0/−1) at 2.04 eV.", "HSE06 often makes so wide a gap too narrow, by a few tenths of an eV or, in the widest, by over 2 eV, so levels may lie further from one edge or both than is given, and one just inside the true gap may be missed."]}, "run_times": {"this_property": ["Our DFT code, r²SCAN single point (16 atoms, 63 k-points): 10 s on 4 vCPUs (AMD EPYC).", "Our DFT code, HSE06 single point (16 atoms, 32 k-points): 27 s on 16 vCPUs (AMD EPYC).", "Our DFT code, r²SCAN single point with band energies (16 atoms, 108 k-points, bands at 4 k-points): 10 s on 4 vCPUs (AMD EPYC).", "Our DFT code, r²SCAN DFPT Γ-point phonons, permittivity and Born charges with their ground state (16 atoms, 63 k-points, 63-point k-mesh for the density and further k-points of its own for the field's response): 34 s on 16 vCPUs (Intel Xeon).", "pydefect, finite-size charge corrections, 130 runs: 1 to 3 s each on 4 vCPUs, summing to 5.0 min.", "Its runs, timed or not, include those on the perfect crystal, and the semilocal search for the defect's structures."]}}